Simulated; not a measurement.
{"formula": "Zr3Pt2AuAl3", "space_group": "P-62m", "property": "Mössbauer parameters", "of": {"nucleus": "197Au"}, "method": {"name": "r²SCAN", "program": "dft", "known_error": "Those of linear gold(I) were 11 to 38% too small, and those of square-planar gold(III) up to 1.9 mm/s off, most of all where the measured one is near zero."}, "notes": ["Spin–orbit coupling is left out, which can move the gradients at and beside Pt and Au. In our tests it moved some heavy elements' by next to nothing, and Bi's in Bi₂Se₃ by over half.", "The line was fitted to shifts from −1.47 to +2.45 mm/s, so one outside that range may be further off."], "structure": {"cell": {"a": 6.841, "c": 4.006}, "sites": [["Zr", "3f", 0.4202, 0, 0], ["Pt", "2d", "1/3", "2/3", 0.5], ["Au", "1a", 0, 0, 0], ["Al", "3g", 0.7463, 0, 0.5]], "relaxed_in": "r²SCAN", "starting_structure": "a calculated one from the Open Quantum Materials Database"}, "values": {"sites": {"Au": {"isomer_shift_mm_per_s": null, "quadrupole_splitting_mm_per_s": -0.94, "Vzz_1e21_V_per_m2": -8.89, "asymmetry": 0, "Vzz_axis": "along c"}}}, "ground_state": {"method": "r²SCAN", "program": "dft", "energy_above_hull_meV_per_atom": 47, "magnetic_order": "none"}, "notes_on_the_results": {"notes": ["The parameters are for atoms at rest. Velocities are for the γ ray of 77.3 keV. The splitting has the sign of eQVzz, for the ground level's tabulated quadrupole moment Q of +547 mb (Stone, IAEA, INDC(NDS)-0833, 2021).", "At Au the isomer shift comes out as +5.58 mm/s.", "By Löwdin's projections in the DFT code, Au's d orbitals hold 9.46 electrons, and dxy + dx²−y² − (dxz + dyz)/2 − dz² is 0.00, with z along the axis of Vzz. These counts move charge from anions to cations, so they compare only between sites with like neighbours, and to about 0.03 electron. A positive imbalance makes Vzz more positive, but uneven p orbitals, which aren't counted, often outweigh it.", "The isomer shift is against a source in Pt, from the density at the nucleus by a straight line that is fitted to the measured shifts of 12 sites. It misses those by nearly a fifth of their range, so the shift isn't given as a value."]}, "run_times": {"this_property": ["r²SCAN single point with electric field gradients (9 atoms, 2,880 k-points): 1.8 min on 4 vCPUs (Intel Xeon).", "r²SCAN single point with electric field gradients on a coarser k-mesh as a check (9 atoms, 1,600 k-points): 80 s on 4 vCPUs (Intel Xeon).", "r²SCAN single point (9 atoms, 768 k-points): 33 s on 4 vCPUs (AMD EPYC).", "Together these used 15 vCPU-minutes."]}}